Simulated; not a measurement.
{"formula": "PbAlBrCl4", "space_group": "C2/m", "property": "relaxed structure and formation energy", "method": {"name": "r²SCAN+rVV10", "program": "dft", "known_error": "On layered crystals in our tests, it missed measured formation enthalpies by 0.08 eV per atom and volumes by 1.9% on average. Its competing phases and elements may have used any of our builds. Put on one zero, their energies agreed within 0.13 meV per atom in nine of ten, but about one magnetic run in fifty ended in another state."}, "notes": ["A learned potential took the relaxation's first steps, and DFT finished it. No distortion of lower symmetry was looked for, except any that an order of spins or orbitals brings, so the crystal may be unstable against one.", "The values with spin–orbit coupling rest on a further run, with no atom moved. All the others leave it out. In our tests on four compounds of Pb, formation energies lay 0.12 eV per atom below measured enthalpies on average without the coupling, and 0.03 below with it.", "The hull is built from a list of measured and predicted phases of these elements, in the same method. Most of those were relaxed by a learned potential and then loosely by DFT, which in a few left the potential's cell as it was.", "Without spin–orbit coupling, which lowers free atoms of Tl, Pb, Bi and Po, the cohesive energy is too high.", "A label such as Cl1 counts that element's sites, in the structure's order.", "The formation energy is relative to fcc Pb, fcc Al, solid Br₂ and Cl₂ molecules.", "Our list of phases has no other structure of this formula, so none was compared.", "Without spin–orbit coupling, the gap in r²SCAN+rVV10 of a halide of Tl or Pb is typically about 10% too narrow.", "With spin–orbit coupling a gap in r²SCAN+rVV10 is usually too narrow, so it needn't be nearer the real one than the gap without."], "structure": {"cell": {"a": 11.539, "b": 9.179, "c": 9.506, "beta": 112.48}, "sites": [["Pb", "4i", 0.0629, 0, 0.2388], ["Al", "4i", 0.3534, 0, 0.6521], ["Br", "4i", 0.1732, 0, 0.0208], ["Cl", "4i", 0.1601, 0, 0.6255], ["Cl", "4i", 0.3434, 0, 0.4219], ["Cl", "8j", 0.0424, 0.3181, 0.2177]], "relaxed_in": "r²SCAN+rVV10", "before_relaxation": {"source": "a calculated one from the Alexandria database", "space_group": "C2/m", "cell": {"a": 12.283, "b": 9.337, "c": 10.05, "beta": 116.02}, "sites": [["Pb", "4i", 0.0681, 0, 0.2333], ["Al", "4i", 0.3484, 0, 0.6553], ["Br", "4i", 0.1665, 0, 0.0276], ["Cl", "4i", 0.1642, 0, 0.6253], ["Cl", "4i", 0.3393, 0, 0.4354], ["Cl", "8j", 0.0465, 0.3189, 0.2176]]}}, "values": {"formation_energy_eV_per_atom": -1.552, "energy_above_hull_meV_per_atom": 56, "cohesive_energy_eV_per_atom": 3.49, "band_gap_eV": 4.27, "gap_is_direct": false, "least_direct_gap_eV": 4.31, "density_g_per_cm3": 3.25, "volume_Å3_per_atom": 33.23, "magnetic_order": "none", "formation_energy_with_spin_orbit_eV_per_atom": -1.512, "band_gap_with_spin_orbit_eV": 3.55, "least_direct_gap_with_spin_orbit_eV": 3.59, "dimensions_of_bonding": 2, "is_polar": false, "nearest_neighbours_Å": {"Al–Cl": 2.15, "Pb–Br": 2.82}, "neighbours": {"Pb": "2 Br at 2.82 and 2.89 Å and 4 Cl (2 at 2.93, 1 at 3.03 and 1 at 3.29 Å) [1 more Cl at 3.41 Å]", "Al": "4 Cl at 2.15 Å [AlCl₄ tetrahedron, angles 102 to 113°]", "Br": "2 Pb at 2.82 and 2.89 Å (95° apart)", "Cl1": "1 Al at 2.15 Å and 1 Pb at 3.29 Å (Al–Cl–Pb 153°)", "Cl2": "1 Al at 2.15 Å and 1 Pb at 3.03 Å (Al–Cl–Pb 102°)", "Cl3": "1 Al at 2.15 Å and 1 Pb at 2.93 Å (Al–Cl–Pb 136°)"}, "lowest_mixture_of_other_formulas": [{"formula": "AlCl3", "space_group": "C2/m", "share_of_atoms": 0.571, "formation_energy_eV_per_atom": -1.856, "structure_is_from": "the Materials Project"}, {"formula": "PbBrCl", "space_group": "Pnma", "share_of_atoms": 0.429, "formation_energy_eV_per_atom": -1.278, "structure_is_from": "the Materials Project"}], "energy_above_that_mixture_meV_per_atom": 56}, "notes_on_the_results": {"notes": ["Through its 2 Br and 4 Cl, Pb shares an edge with 1 Pb, and corners with 4 Al. Through its 4 Cl, Al shares corners with 4 Pb.", "The strongest bonds, judged by their lengths, form layers, and the shortest contact between those is Pb–Cl at 3.29 Å.", "No moments survive from a start with parallel spins.", "The band gap is indirect, from the zone-boundary point k = (0.5, 0.5, −0.5) to a point near k = (0.04, 0.51, −0.51). At their nearest, the two edges' k-points lie 0.27 Å⁻¹ apart. The least direct gap lies at a point near k = (0.14, 0.51, −0.52). Here k is in the reciprocal axes of the conventional cell."]}, "run_times": {"relaxation_and_ground_state": ["The learned potential PET-MAD, first guess at the structure, which DFT may not use (14 atoms): 10 s on 4 vCPUs (Intel Xeon).", "r²SCAN+rVV10 single point, 2 runs (14 atoms): 4 s (16 k-points) and 9 s (18 k-points, spin-polarised) on 4 vCPUs (AMD EPYC).", "r²SCAN+rVV10 relaxation, 2 runs (14 atoms): 15 s (100 k-points, 2 steps) and 16 s (18 k-points, 9 steps) on 16 vCPUs.", "r²SCAN+rVV10 single point with band energies, 3 runs (14 atoms, 18 k-points): from 7 s (bands at 30 k-points) to 13 s (bands at 73 k-points) on 16 vCPUs, summing to 33 s.", "r²SCAN+rVV10+SOC single point with band energies, 2 runs (14 atoms, 16 k-points): 15 s (bands at 14 k-points) and 18 s (with a search for the band edges over many further k-points) on 16 vCPUs (Intel Xeon).", "Together these used 27 vCPU-minutes."]}}